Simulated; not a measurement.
{"formula": "LuZn", "space_group": "Pm-3m", "property": "optical response and colour of a metal", "method": {"name": "r²SCAN", "program": "dft", "known_error": "In our tests on 21 metals, its reflectance near 633 nm missed the measured one by 4 percentage points in the median, but by 19 to 28 in copper, TiN and AuAl₂, and in an earlier test by 38 in VN."}, "notes": ["The spectrum is that of independent particles, without local fields or spin–orbit coupling. The free electrons' damping isn't calculated, but taken as 0.1 eV. The transitions between bands are smeared by 0.1 eV, and their lifetimes, which would smooth peaks and dips, are left out.", "A reflectance is a flat surface's at normal incidence, and the colour is that of its mirror reflection in daylight. They and ε are means over polarisations. The film is free-standing and has that mean ε, and the sunlight is AM1.5G. The sphere is far smaller than the wavelength, and a value for a range is a mean over photon energy.", "The lowest plasmon is taken as the first energy at which ε₁ rises through zero with an ε₂ under 2, or under 5 if that zero is sharp. The strongest peak of energy loss can lie far higher. Over 8 eV ε₁ often grazes zero, so the plasmon can be many eV wide, and another zero could have counted. Its energy hasn't been tested against measurement."], "values": {"unscreened_plasma_energy_of_free_electrons_eV": 5.18, "lowest_plasmon_eV": 13.67, "interband_onset_eV": null, "reflectance_percent": {"450 nm": 49, "550 nm": 51, "633 nm": 52, "650 nm": 52}, "permittivity_at_633_nm": {"ε1": 0.9, "ε2": 19}, "interband_ε2": {"0.5 eV": 4.2, "0.75 eV": 6.2, "1 eV": 9.9, "1.25 eV": 19, "1.5 eV": 19, "2 eV": 18, "3 eV": 14, "5 eV": 5.1}, "colour_CIELAB": {"L*": 77, "a*": -1, "b*": 2, "C*": 2}, "sunlight_absorbed_by_an_opaque_piece_percent": 45, "daylight_through_a_10_nm_film_percent": 26, "absorption_of_a_small_sphere_in_water_um2_per_um3": {"400 to 700 nm": 16, "700 to 1350 nm": 7.1}, "mean_interband_ε2_from_800_to_2500_nm": 12}, "structure": {"cell": {"a": 3.46}, "sites": [["Lu", "1a", 0, 0, 0], ["Zn", "1b", 0.5, 0.5, 0.5]], "relaxed_in": "r²SCAN", "starting_structure": "a measured one from the Crystallography Open Database"}, "ground_state": {"method": "r²SCAN", "program": "dft", "energy_above_hull_meV_per_atom": 0, "magnetic_order": "none"}, "notes_on_the_results": {"notes": ["The mean ε₁ first rises through zero at 1.03 eV, but with an ε₂ of 13 that is too damped to count as a plasmon. The lowest zero that is sharp, or has little loss, is the plasmon at 13.67 eV.", "Up to 8 eV, the mean ε₂ of the transitions between bands has local peaks of 20 at 1.4 eV and 6.6 at 7.4 eV. It is already over 1 at 0.3 eV, the lowest energy that is looked at, so no onset is given. A clear window, in which it stays under 1 just above the plasmon, is looked for only where the plasmon lies under 5 eV.", "Between 0.5 and 5 eV, a small sphere of it in water absorbs with its most prominent peak at 4.04 eV, where its cross-section for each volume is 50 μm² per μm³ and ε is −2.1 + 8.4i. By 5 eV that cross-section has risen further, to 105. The sphere's plasmon needs ε₁ near −3.5 and a small ε₂."]}, "run_times": {"this_property": ["r²SCAN single point with independent-particle optics (2 atoms, 1,458 k-points, 18 empty bands): 33 s on 4 vCPUs (AMD EPYC)."]}}